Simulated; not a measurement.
{"formula": "LiNbO3", "space_group": "R-3", "property": "point defect", "of": {"defect": "Nb on Li's site"}, "method": {"name": "HSE06 supercell at one k-point, with the atoms held where r²SCAN left them after a search in PBEsol, and corrected for its size", "program": "VASP 6.6.1, with our DFT code for the band gap and the permittivities, and pydefect 0.10.1 for the correction", "known_error": "This sort of defect wasn't checked systematically, but donors' levels deeper than 0.1 eV were 0.3 eV from measured ones on average, and anion vacancies' 0.5 eV."}, "notes": ["Charges from +4 to −4 were calculated, in a supercell of 80 atoms whose images lie 10.4 Å apart. There, at one mean-value k-point, away from Γ, VASP relaxed 39 defect structures with PBEsol, and then, with r²SCAN, the best at each charge that the defect held. A relaxation stops, often at its first step in the second functional, once it is predicted to gain under 4 meV more in the first or 8 meV in the second, and that gain is counted. One that runs out of steps may have up to 50 meV left. The size correction (after Kumagai and Oba) uses a static permittivity of 11 to 27 by axis.", "Where Nb has a partly filled d or f shell, its levels are less sure, since its structures and spins come from semilocal functionals, and a hybrid too can misplace such a shell.", "Each charge's spin was chosen at a k-point that splits degenerate levels, and in PBEsol unless another came close there, so a higher one may be the true one. Only the nearest neighbours are listed, so longer bonds may be left out.", "The remaining notes are on the crystal's structure and ground state.", "A real form can lie above another if it is made at high pressure or temperature. DFT can also misrank two forms, as r²SCAN puts rutile above anatase, and hcp Co above bcc.", "In a wide-gap oxide of Ti, V, Nb, Ta, Mo or W, the gap in r²SCAN is typically 0 to 15% below the measured edge of absorption, by our tests."], "caution": "Some of these results are doubtful; see the notes after them.", "structure": {"cell": {"a": 5.209, "c": 14.218}, "sites": [["Li", "6c", 0, 0, 0.1432], ["Nb", "6c", 0, 0, 0.3562], ["O", "18f", 0.0289, 0.3173, 0.2556]], "relaxed_in": "r²SCAN", "starting_structure": "a measured one from the Crystallography Open Database"}, "values": {"host_band_gap_eV": 5.5, "stable_charges": [4, 3, 2, -2, -3, -4], "further_charges_may_be_stable": true, "transition_levels": [{"charges": "+4/+3", "above_valence_band_eV": 3.52, "below_conduction_band_eV": 1.98}, {"charges": "+3/+2", "above_valence_band_eV": 4.07, "below_conduction_band_eV": 1.43}, {"charges": "+2/-2", "above_valence_band_eV": 4.39, "below_conduction_band_eV": 1.11}, {"charges": "-2/-3", "above_valence_band_eV": 4.73, "below_conduction_band_eV": 0.77}, {"charges": "-3/-4", "above_valence_band_eV": 4.98, "below_conduction_band_eV": 0.52}]}, "ground_state": {"method": "r²SCAN", "program": "our DFT code", "energy_above_hull_meV_per_atom": 31, "magnetic_order": "none"}, "notes_on_the_results": {"notes": ["VASP then ran HSE06 on nine of the defect's structures and on the perfect cell, with the atoms held. Those are the states that were stable in r²SCAN or might become so, with any other spin that lay lowest in PBEsol but that neither of the two could hold, and the hybrid hasn't tested any other charge. The valence-band top is the perfect cell's highest level, moved by r²SCAN's step from its k-point to the true top, and the gap of 5.5 eV is HSE06's by our DFT code.", "As the Fermi level rises through the gap, the defect's charge goes from +4 to +3, then +2, then −2, then −3, then −4. (+4/+3) lies 3.52 eV above the valence-band top and 1.98 eV below the conduction-band bottom. (+3/+2) lies 4.07 eV above the valence-band top and 1.43 eV below the conduction-band bottom. (+2/−2) lies 4.39 eV above the valence-band top and 1.11 eV below the conduction-band bottom. It takes more than one electron at once (negative U), and there the charge +1 lies 0.11 eV higher, 0 lies 0.07 eV higher and −1 lies 0.08 eV higher. (−2/−3) lies 4.73 eV above the valence-band top and 0.77 eV below the conduction-band bottom. (−3/−4) lies 4.98 eV above the valence-band top and 0.52 eV below the conduction-band bottom.", "Counting from the valence-band top, the study from r²SCAN's energies, in the same gap, has (+4/+3) at 3.65 eV; (+3/+2) at 3.97 eV; (+2/+1) at 4.27 eV; (+1/−2) at 4.40 eV; (−2/−3) at 4.67 eV; (−3/−4) at 4.85 eV.", "At a charge of +4, it has 6 O at 1.95 to 2.10 Å, where Li had 6 O at 2.14 to 2.25 Å. At a charge of +3, with one unpaired electron and 81% of the atoms' spin on one Nb, it has 6 O at 1.96 to 2.13 Å, where Li had 6 O at 2.14 to 2.25 Å. At a charge of +2, with two unpaired electrons and 70% of the atoms' spin on one Nb, it has 6 O at 2.04 to 2.15 Å, where Li had 6 O at 2.14 to 2.25 Å. At a charge of −2, it has 6 O at 2.03 to 2.17 Å, where Li had 6 O at 2.14 to 2.25 Å, and lies 0.3 Å off the site. At a charge of −3, with one unpaired electron and 56% of the atoms' spin on one Nb, it has 6 O at 2.05 to 2.18 Å, where Li had 6 O at 2.14 to 2.25 Å, and lies 0.3 Å off the site.", "At a charge of 0, HSE06 leaves a force of 0.8 eV/Å, net of any in the perfect cell, on an atom of a localised state that misses being stable by 0.07 eV, so that state might gain up to some tenths of an eV by relaxing.", "In the study in r²SCAN, the last electron at a charge of −3 and −4 is bound hardly more deeply, if at all, than one that traps itself in the perfect crystal, which gains 0.84 eV with its self-interaction avoided. So it may belong or pass to the host, and those charges may not be stable. In such a compound of Nb, HSE06's gap may be too wide as well as too narrow, and the levels' depths err with it.", "The remaining notes are on the crystal's structure and ground state.", "The crystal lies 31 meV per atom above another structure of this formula, a measured one (COD 2101175) in space group R3c."]}, "run_times": {"this_property": ["Our DFT code, r²SCAN single point (10 atoms, 98 k-points): 4 s on 4 vCPUs (AMD EPYC).", "Our DFT code, HSE06 single point with band energies (10 atoms, 4×4×4 k-mesh, bands at 3 k-points): 20 s on 16 vCPUs (AMD EPYC).", "Our DFT code, r²SCAN single point with band energies (10 atoms, 196 k-points, bands at 4 k-points): 6 s on 4 vCPUs (AMD EPYC).", "Our DFT code, r²SCAN DFPT Γ-point phonons, permittivity and Born charges with their ground state (10 atoms, 98 k-points, further k-points of its own for the field's response): 13 s on 16 vCPUs (AMD EPYC).", "pydefect, finite-size charge corrections, 51 runs: 2 to 4 s each on 4 vCPUs, summing to 2.1 min.", "Its runs, timed or not, include those on the perfect crystal, and the semilocal search for the defect's structures."]}}